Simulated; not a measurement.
{"formula": "MgCrIr4Ga2", "space_group": "P4/mmm", "property": "magnetocrystalline anisotropy and orbital moments", "method": {"name": "r²SCAN with spin–orbit coupling, in the projected form, by second variation, summed by tetrahedra", "program": "dft", "known_error": "On 20 ferromagnetic metals in our tests, given their measured structures and orders, it had the measured easy direction for 16 and the anisotropy constant within a factor of two for 10, but another order can reverse its sign. r²SCAN has no unique form for spins that can tilt. On 60 random magnets with small cells, in the DFT code but with smearing, older PAW data and coarser k-meshes, the spin–orbit part in its multicollinear form, which we trust less, differed from the projected form's by a median of 21%, and had the other sign for 6. In the projected form, second variation came within 10% of self-consistent runs for 56 of the 58 of those that had both."}, "notes": ["In the calculated order, spins are opposed in half of the Cr–Cr pairs at 4.28 Å and in all at 6.04 Å. The real crystal's pattern can be another.", "With so heavy an element, second variation can be a third off a self-consistent result.", "The anisotropy is for 0 K, and includes the dipolar energy. We haven't tested the orbital moments against measurements.", "The remaining notes are on the crystal's structure and ground state.", "r²SCAN can give a metal moments that are too large, or that the real one lacks, and can choose the wrong order."], "structure": {"cell": {"a": 4.285, "c": 6.04}, "sites": [["Mg", "1a", 0, 0, 0], ["Cr", "1d", 0.5, 0.5, 0.5], ["Ir", "4i", 0, 0.5, 0.2568], ["Ga", "1b", 0, 0, 0.5], ["Ga", "1c", 0.5, 0.5, 0]], "relaxed_in": "r²SCAN", "starting_structure": "a calculated one from the Open Quantum Materials Database"}, "values": {"anisotropy_constant_MJ_per_m3": 4.32, "anisotropy_energy_meV_per_magnetic_atom": 3.0, "easy_axis": "c", "hard_axis": "b", "direction_is_clear_of_the_k_point_error": true, "orbital_moments_μB": {"spins along c": {"Cr": 0.052, "Ir": -0.008}, "spins along a": {"Cr": 0.043, "Ir": 0.0}}}, "ground_state": {"method": "r²SCAN", "program": "dft", "energy_above_hull_meV_per_atom": 0, "magnetic_order": "antiferromagnetic"}, "notes_on_the_results": {"notes": ["Spin–orbit coupling is added to the collinear state by second variation. In r²SCAN the spin moments within atomic spheres are Cr ±2.49 μB.", "The easiest direction is c. Spins along a cost 2.99 meV per magnetic atom more, and along b, the hardest, 5.08. The barrier between the first two is K = 4.32 MJ/m³, to within about 0.14 from the k-points and how they are summed. The order has less symmetry than the crystal, and this is for the domain whose spins are reversed by the shortest step along b and kept by that along a.", "In meV per magnetic atom, the energy along a less that along c is made of +3.01 from spin–orbit coupling in second variation with smearing, −0.01 from removing the smearing and −0.01 from the dipolar fields between the atoms (without a sample's shape). Half the change in each element's spin–orbit energy is Mg +0.00, Cr −0.12, Ir +2.74, Ga +0.03. That splits what two elements cause together equally between them, and would add up to the first part if second order were exact.", "Orbital moments are means over a site's atoms, projected on orthogonalised (Löwdin) atomic orbitals, in second variation, and positive where parallel to the atom's spin.", "The dipolar part is summed over the spin density of the run without spin–orbit coupling. It leaves out each atom's field on itself, taking an atom to be all the points that lie nearest to it.", "In its projected form, r²SCAN sees the spin density only along the direction that is being tested, so a tilt of the spins away from that direction has no exchange field.", "The finest k-mesh has 1,800 points. The directions' energies are summed on it by tetrahedra, which have no smearing but converge more slowly with the k-mesh. The density, the spin and orbital moments and the elements' shares have a Gaussian smearing of 0.1 eV. The PAW data and the cutoff, of 627 eV, are the defaults of the DFT code."]}, "run_times": {"this_property": ["r²SCAN single point (16 atoms, 225 k-points, spin-polarised): 57 s on 8 vCPUs (Intel Xeon).", "NumPy and SciPy, dipolar sum over the spin density: 10 s on 8 vCPUs (Intel Xeon).", "r²SCAN single point with force-theorem magnetic anisotropy, continued from the converged state (16 atoms, 225 k-points, 1,800-point k-mesh for the non-self-consistent bands, spin-polarised): 9.2 min on 8 vCPUs (Intel Xeon).", "Together these used 82 vCPU-minutes."]}}